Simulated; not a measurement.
{"formula": "Ag2ZnSiTe4", "space_group": "I-4", "property": "Seebeck coefficient against doping and temperature", "of": {"carriers": "holes"}, "method": {"name": "Boltzmann equation at a constant relaxation time, on HSE06's bands with spin–orbit coupling, as our own script fitted them to its levels and r²SCAN's", "program": "The DFT code and BoltzTraP2 26.3.1", "known_error": "In our tests on 16 doped crystals with gaps under 1 eV in r²SCAN, it missed 66 measured coefficients by 20 μV/K in the median, and nine in ten by under 70."}, "notes": ["BoltzTraP2 interpolated the bands from 229 k-points that symmetry leaves distinct, and misses further points near the edges by about 1 meV.", "Each mass is that of one parabolic band with as many holes and the same conductivity or Seebeck coefficient.", "The values without an axis are for grains of all orientations side by side.", "While one sign of carrier conducts, the coefficient depends on how the relaxation time changes with energy, and not on its length. The second set of values has scattering in proportion to the density of states, which in doped crystals missed measurements by more, nearly always falling short, and sometimes had the wrong sign.", "Doping only moves the Fermi level in the static crystal's bands, which is crude at 10²¹ per cm³. Phonon drag and polarons are left out, and whether the crystal can be so doped or so heated isn't calculated.", "The remaining notes are on the crystal's structure and ground state.", "r²SCAN+rVV10 puts Cu's and Ag's filled d levels too high, so such a compound's gap is typically 0.6 to 1.1 eV too narrow, and can close.", "With spin–orbit coupling a gap in r²SCAN+rVV10 is usually too narrow, so it needn't be nearer the real one than the gap without."], "structure": {"cell": {"a": 6.303, "c": 11.816}, "sites": [["Ag", "2a", 0, 0, 0], ["Ag", "2c", 0, 0.5, 0.25], ["Zn", "2b", 0, 0, 0.5], ["Si", "2d", 0, 0.5, 0.75], ["Te", "8g", 0.2243, 0.2593, 0.6269]], "relaxed_in": "r²SCAN+rVV10", "starting_structure": "a calculated one, made by putting other elements into a structure from the Materials Project or the Crystallography Open Database and relaxing it with the learned potential PET-OMat"}, "values": {"net_doping_per_cm3": [1e+18, 1e+19, 1e+20, 1e+21], "seebeck_coefficient_microvolt_per_K": {"300 K": [389, 212, 100, 34], "600 K": [532, 340, 177, 68], "900 K": [613, 417, 235, 96]}, "seebeck_coefficient_with_scattering_by_density_of_states_microvolt_per_K": {"300 K": [297, 122, 39, 5], "600 K": [419, 229, 86, 9], "900 K": [498, 303, 133, 20]}, "seebeck_coefficient_by_axis_microvolt_per_K": {"a": {"300 K": [409, 229, 104, 34], "600 K": [544, 350, 180, 67], "900 K": [618, 422, 236, 94]}, "c": {"300 K": [364, 188, 91, 35], "600 K": [512, 321, 170, 69], "900 K": [603, 408, 232, 99]}}, "conductivity_over_relaxation_time_1e18_per_ohm_m_s": {"300 K": [0.068, 0.64, 5.4, 41], "600 K": [0.056, 0.56, 5.1, 39], "900 K": [0.05, 0.49, 4.7, 36]}, "conductivity_over_relaxation_time_by_axis_1e18_per_ohm_m_s": {"a": {"300 K": [0.056, 0.56, 5.4, 41], "600 K": [0.053, 0.53, 5.1, 39], "900 K": [0.049, 0.49, 4.7, 36]}, "c": {"300 K": [0.092, 0.8, 5.3, 41], "600 K": [0.063, 0.61, 5.1, 39], "900 K": [0.051, 0.51, 4.7, 36]}}, "undoped_seebeck_coefficient_microvolt_per_K": {"900 K": -162}, "undoped_seebeck_coefficient_with_scattering_by_density_of_states_microvolt_per_K": {"900 K": -522}, "undoped_seebeck_coefficient_by_axis_microvolt_per_K": {"a": {"900 K": -227}, "c": {"900 K": -8}}, "undoped_conductivity_over_relaxation_time_1e18_per_ohm_m_s": {"900 K": 0.00078}, "undoped_conductivity_over_relaxation_time_by_axis_1e18_per_ohm_m_s": {"a": {"900 K": 0.00083}, "c": {"900 K": 0.00069}}, "undoped_carriers_of_each_sign_per_cm3": {"900 K": 6400000000000000.0}, "fermi_level_below_the_valence_band_top_eV": {"300 K": [-0.05, 0.02, 0.13, 0.39], "600 K": [-0.17, -0.05, 0.1, 0.37], "900 K": [-0.33, -0.14, 0.05, 0.34]}, "conductivity_mass_in_electron_masses": {"300 K": [0.41, 0.44, 0.52, 0.68], "600 K": [0.5, 0.51, 0.55, 0.72], "900 K": [0.57, 0.57, 0.6, 0.79]}, "seebeck_mass_in_electron_masses": {"300 K": [0.44, 0.49, 0.77, 1.1], "600 K": [0.68, 0.7, 0.84, 1.2], "900 K": [0.84, 0.85, 0.93, 1.1]}, "highest_power_factor_over_relaxation_time_1e10_W_per_m_K2_s": {"300 K": 5.8, "600 K": 20, "900 K": 35}, "doping_at_that_power_factor_per_cm3": {"300 K": 2e+20, "600 K": 4e+20, "900 K": 5e+20}, "seebeck_coefficient_at_that_power_factor_microvolt_per_K": {"300 K": 73, "600 K": 102, "900 K": 130}, "with_a_coefficient_of_at_least_100_microvolt_per_K": {"highest_power_factor_over_relaxation_time_1e10_W_per_m_K2_s": {"300 K": 5.3}, "doping_at_that_power_factor_per_cm3": {"300 K": 1e+20}, "seebeck_coefficient_at_that_power_factor_microvolt_per_K": {"300 K": 101}}, "gap_of_these_bands_eV": 1.38}, "ground_state": {"method": "r²SCAN+rVV10", "program": "dft", "energy_above_hull_meV_per_atom": 1, "magnetic_order": "none"}, "notes_on_the_results": {"notes": ["The bands are r²SCAN's, corrected by a fit to HSE06's own levels at 36 k-points. Near the edges the fit misses a point that is left out of it by about 1 meV, on average.", "The bands have a gap of 1.38 eV, against a gap of 0.95 eV in r²SCAN with spin–orbit coupling.", "Within 0.3 eV of their top, the valence bands have maxima at Γ (one valley) and at Γ (one valley, 0.13 eV lower).", "The undoped values hang on the gap, and the coefficient above all on the assumption that electrons and holes have the same relaxation time. At 900 K they hold only for a perfect crystal, since a real one's defects can outnumber so few carriers. At 300 and 600 K the gap is too wide for the sums to give them.", "The highest power factor is sought among the dopings of 10¹⁷ to 10²¹ per cm³ that give the coefficient the carriers' own sign, and leave the Fermi level within 0.5 eV of the gap. At 300 K its coefficient is under 100 μV/K in size, so the carriers' own conduction of heat would leave a poor thermoelectric."]}, "run_times": {"this_property": ["r²SCAN single point (8 atoms, 36 k-points): 6 s on 4 vCPUs (Intel Xeon 6975P-C).", "r²SCAN single point (8 atoms, 200 k-points): 9 s on 16 vCPUs (Intel Xeon).", "r²SCAN single point with band energies, 2 runs (8 atoms, 36 k-points): 11 s (bands at 18 k-points) and 20 s (bands at 62 k-points) on 4 vCPUs (Intel Xeon Platinum 8488C).", "r²SCAN+SOC single point with band energies, 4 runs (8 atoms, 36 k-points): from 15 s (bands at 18 k-points) to 54 s (bands at 112 k-points) on 16 vCPUs (AMD EPYC), summing to 2.4 min.", "r²SCAN+SOC single point with band energies (8 atoms, 36 k-points, bands at 5 k-points): 26 s on 4 vCPUs (AMD EPYC).", "Gaussian-process model of a hybrid's correction to the bands, 3 runs: 2 s each on 4 vCPUs, summing to 6 s.", "HSE06+SOC single point with band energies, 2 runs (8 atoms, 16 k-points, light settings): 4.0 min (bands at 13 k-points) and 4.7 min (bands at 18 k-points) on 16 vCPUs (AMD EPYC).", "BoltzTraP2, band interpolation and Boltzmann transport (8 atoms, 10 bands, 229 irreducible k-points): 16 s on 4 vCPUs (Intel Xeon).", "BoltzTraP2, band interpolation and search for valleys (8 atoms, 10 bands, 229 irreducible k-points): 15 s on 4 vCPUs (Intel Xeon).", "Together these used 3.1 vCPU-hours."]}}